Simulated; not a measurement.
{"formula": "Mg2ZnRuO6", "space_group": "R3", "property": "phonon spectrum", "method": {"name": "harmonic phonons by finite displacements in r²SCAN", "program": "The DFT code for the forces and phonopy 4.13 for the dynamical matrices, with our own scripts for the force constants, their interpolation and the sums", "known_error": "In our tests on crystals that r²SCAN makes magnetic metals, the highest optical frequency at Γ, without any longitudinal shift, was typically 4% from the measured one and at worst 19% (12 crystals), but it gave a stable ferromagnet (hcp Co) a large imaginary mode in two programs. Those tests had phonopy's usual interpolation, and not this one, which hasn't been tested against measurement. It's least sure for the softest sound waves, which it can make too stiff or too soft, and so for the displacements, above all in layers, chains or molecules."}, "notes": ["The force constants are from frozen waves at 4 distinct wavevectors, on a superlattice that is at least 10 Å across.", "The electrons are smeared by 0.15 eV, which weakens any anomaly that comes from the Fermi surface.", "The sums over the modes are given whether or not the crystal survives to each temperature, and leave out anharmonicity, thermal expansion, the electrons' part and the spins' part.", "The k-points can move a metal's low modes far: in our tests a denser mesh raised one by half in one metal, and made a large imaginary one real in another.", "The spectrum is that of this magnetic state, and weak moments that the real metal lacks could hide an instability.", "An instability that the Fermi surface causes between the calculated wavevectors could be missed, as could a weak one to a uniform strain.", "The Debye temperature is that of a Debye spectrum with the same mean frequency, and can lie far from the usual one, which rests on the sound waves.", "Wavevectors q are in the reciprocal axes of the conventional cell.", "The remaining notes are on the crystal's structure and ground state.", "Without a U, r²SCAN can turn an insulating oxide or halide with moments into a metal.", "r²SCAN can give a metal moments that are too large, or that the real one lacks, and can choose the wrong order."], "caution": "Some of these results are doubtful; see the notes after them.", "structure": {"cell": {"a": 5.114, "c": 13.729}, "sites": [["Mg", "3a", 0, 0, 0], ["Mg", "3a", 0, 0, 0.4965], ["Zn", "3a", 0, 0, 0.2171], ["Ru", "3a", 0, 0, 0.6994], ["O", "9b", 0.0004, 0.3633, 0.4333], ["O", "9b", -0.002, 0.7052, 0.6058]], "relaxed_in": "r²SCAN", "starting_structure": "a calculated one from the Alexandria database"}, "values": {"has_imaginary_modes": false, "highest_frequency_cm-1": 707, "optical_frequencies_at_gamma_cm-1": [126, 179, 179, 229, 243, 243, 281, 281, 304, 314, 314, 369, 369, 383, 407, 410, 410, 432, 478, 478, 529, 530, 530, 590, 619, 619, 707], "frequencies_at_zone_boundary_cm-1": {"q = (0, 0, 3/2)": [86, 86, 114, 147, 147, 176, 238, 247, 247, 283, 283, 311, 329, 329, 349, 376, 376, 388, 395, 395, 460, 474, 474, 512, 561, 561, 590, 590, 616, 703], "q = (1/2, 0, 1/2)": [92, 99, 107, 142, 167, 182, 220, 226, 243, 260, 278, 309, 314, 332, 347, 372, 380, 393, 408, 413, 446, 485, 494, 500, 546, 566, 577, 609, 634, 691], "q = (0, 1/2, 1)": [100, 118, 132, 136, 152, 193, 208, 224, 247, 264, 279, 295, 319, 327, 360, 368, 373, 380, 402, 412, 452, 495, 517, 530, 535, 552, 584, 616, 636, 668]}, "dispersion_cm-1": {"(ζ, 0, 0)": {"ζ = 0": [0, 0, 0, 126, 179, 179, 229, 243, 243, 281, 281, 304, 314, 314, 369, 369, 383, 407, 410, 410, 432, 478, 478, 529, 530, 530, 590, 619, 619, 707], "ζ = 3/4*": [82, 95, 128, 142, 163, 176, 217, 232, 248, 273, 283, 307, 324, 335, 349, 366, 386, 390, 397, 408, 445, 479, 495, 513, 538, 568, 585, 611, 620, 691], "ζ = 3/2": [100, 118, 132, 136, 152, 193, 208, 224, 247, 264, 279, 295, 319, 327, 360, 368, 373, 380, 402, 412, 452, 495, 517, 530, 535, 552, 584, 616, 636, 668]}, "(ζ, ζ, 0)": {"ζ = 0": [0, 0, 0, 126, 179, 179, 229, 243, 243, 281, 281, 304, 314, 314, 369, 369, 383, 407, 410, 410, 432, 478, 478, 529, 530, 530, 590, 619, 619, 707], "ζ = 1/3*": [98, 110, 129, 140, 156, 173, 201, 227, 247, 277, 285, 300, 313, 332, 351, 373, 377, 394, 399, 413, 450, 487, 496, 519, 548, 564, 584, 600, 640, 677], "ζ = 1/2": [100, 118, 132, 136, 152, 193, 208, 224, 247, 264, 279, 295, 319, 327, 360, 368, 373, 380, 402, 412, 452, 495, 517, 530, 535, 552, 584, 616, 636, 668]}, "(0, 0, ζ)": {"ζ = 0": [0, 0, 0, 126, 179, 179, 229, 243, 243, 281, 281, 304, 314, 314, 369, 369, 383, 407, 410, 410, 432, 478, 478, 529, 530, 530, 590, 619, 619, 707], "ζ = 3/4*": [52, 58, 102, 140, 150, 182, 231, 233, 255, 279, 283, 307, 315, 330, 367, 372, 374, 396, 396, 409, 448, 476, 476, 520, 531, 554, 597, 605, 617, 704], "ζ = 3/2": [86, 86, 114, 147, 147, 176, 238, 247, 247, 283, 283, 311, 329, 329, 349, 376, 376, 388, 395, 395, 460, 474, 474, 512, 561, 561, 590, 590, 616, 703]}}, "density_of_states": {"bin_width_cm-1": 40, "percent_of_modes": [0, 1, 7, 7, 5, 7, 8, 8, 7, 12, 6, 4, 8, 5, 6, 6, 1, 2]}, "mean_frequency_cm-1": 361, "mean_frequency_by_element_cm-1": {"Mg": 314, "Zn": 165, "Ru": 259, "O": 427}, "debye_temperature_of_the_mean_frequency_K": 693, "widest_gap_cm-1": 23, "branch_groups": [{"branches": 6, "range_cm-1": [0, 193], "kinetic_energy_percent": {"Zn": 40, "Ru": 27, "O": 23, "Mg": 10}}, {"branches": 8, "range_cm-1": [201, 338], "kinetic_energy_percent": {"O": 48, "Mg": 41}}, {"branches": 6, "range_cm-1": [346, 416], "kinetic_energy_percent": {"O": 67, "Mg": 24}}, {"branches": 1, "range_cm-1": [432, 460], "kinetic_energy_percent": {"O": 82, "Mg": 14}}, {"branches": 8, "range_cm-1": [472, 645], "kinetic_energy_percent": {"O": 88}}, {"branches": 1, "range_cm-1": [668, 707], "kinetic_energy_percent": {"O": 89}}], "zero_point_energy_meV_per_atom": 67.2, "vibrational_free_energy_meV_per_atom": {"50 K": 67, "100 K": 66, "200 K": 58, "298 K": 44, "600 K": -38, "1000 K": -201}, "vibrational_entropy_J_per_K_mol_atoms": {"50 K": 0.8, "100 K": 3.7, "200 K": 11.0, "298 K": 17.8, "600 K": 32.8, "1000 K": 45.0}, "isochoric_heat_capacity_J_per_K_mol_atoms": {"50 K": 2.1, "100 K": 6.7, "200 K": 14.8, "298 K": 19.1, "600 K": 23.2, "1000 K": 24.3}, "isochoric_specific_heat_at_298_K_J_per_g_K": 0.613, "mean_on_site_force_constant_N_per_m": {"Mg": 158, "Zn": 139, "Ru": 567, "O": 193}, "rms_displacement_along_one_axis_at_298_K_Å": {"Mg": 0.078, "Zn": 0.087, "Ru": 0.061, "O": 0.081}, "rms_displacement_along_one_axis_at_0_K_Å": {"Mg": 0.051, "Zn": 0.044, "Ru": 0.031, "O": 0.055}, "rms_displacement_by_axis_at_298_K_Å": {"Mg": {"c": 0.081, "perpendicular to c": 0.077}, "Zn": {"c": 0.102, "perpendicular to c": 0.079}, "Ru": {"c": 0.062, "perpendicular to c": 0.061}, "O": {"c": 0.083, "perpendicular to c": 0.079}}}, "ground_state": {"method": "r²SCAN", "program": "dft", "energy_above_hull_meV_per_atom": 55, "magnetic_order": "ferromagnetic"}, "notes_on_the_results": {"notes": ["For the interpolation, each force constant is shared among its pair's periodic images, with weights that fall as the seventh power of their distance, and the shares are then adjusted to meet Born and Huang's conditions of rotational invariance and zero stress. That leaves the modes at the superlattice's own wavevectors as they were calculated.", "The zone's boundary is listed only where a wave doubles the cell. The softest mode there has 37% of its kinetic energy on Ru, 34% on O and 20% on Zn, and moves the atoms mostly perpendicular to c. O moves furthest.", "It's calculated as a metal, without LO–TO splitting, so if the real crystal has a gap, the top of each band of modes may be too low.", "The forces are those of its calculated ferromagnetic order at 0 K.", "The dispersion's lines are in the reciprocal axes of the conventional cell, and run from Γ up to the wave that doubles the primitive cell. A point with * is interpolated, which is least sure for the lowest branches, and can make a real mode imaginary, or an imaginary one real.", "The remaining notes are on the crystal's structure and ground state.", "The Ru ions lie on a symmetry axis and, by a rough count from the net moment, may have their d level partly filled. Uniform strains that split it led to no clearly lower state, but no run started from a Jahn–Teller distortion that alternates from ion to ion. So r²SCAN could have missed a gap that needs such a distortion, or an order of the orbitals or charges.", "The ground state leaves out spin–orbit coupling, which is strong on Ru, and can change or remove the moments, and with them the order and any gap."]}, "run_times": {"this_property": ["r²SCAN single point, 93 runs (spin-polarised): from 23 s (10 atoms, 784 k-points) to 3.3 min (20 atoms, 392 k-points) on 16 vCPUs, summing to 2.5 h.", "phonopy, phonon spectrum and thermal properties from given force constants (10 atoms): 2 s on 4 vCPUs (AMD EPYC).", "phonopy, phonon spectrum and thermal properties from given force constants (10 atoms): 5 s on 1 vCPU (Intel Xeon).", "phonopy, phonon density of states from given force constants (10 atoms): 2 s on 1 vCPU (Intel Xeon).", "phonopy, phonon dispersion from given force constants (10 atoms): 1 s on 1 vCPU (Intel Xeon).", "Together these used 40 vCPU-hours."]}}